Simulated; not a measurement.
{"formula": "CsRb(SeH)2", "space_group": "Pm", "property": "effective masses", "method": {"name": "r²SCAN+rVV10 without spin–orbit coupling or phonons, as the bare bands' conductivity masses, averaged over each edge's carriers at 300 K", "program": "The DFT code and BoltzTraP2 26.3.1", "known_error": "In our tests against HSE06 with spin–orbit coupling, r²SCAN's mean masses were 8% off for the electrons of 12 semiconductors and 13% off for the holes of nine, which were mostly too light."}, "notes": ["A carrier's mass is the harmonic mean over directions.", "The distance to the next band is the least at one k-point, among the states within 0.1 eV of the edge.", "The remaining notes are on the crystal's structure and ground state.", "The gap in r²SCAN+rVV10 is typically 20 to 30% too narrow, by our tests."], "values": {"electron_mass_mₑ": 0.38, "electron_masses_by_direction_mₑ": {"at 16° from [10−1]": 0.34, "along b": 0.35, "at 10° from [101]": 0.49}, "electron_density_of_states_mass_mₑ": 0.38, "effective_density_of_conduction_states_at_300_K_per_cm3": 5.8e+18, "conduction_bottom_at": "Γ", "distance_to_the_next_conduction_band_eV": 0.3, "hole_mass_mₑ": 1.5, "hole_masses_by_direction_mₑ": {"at 12° from c": 1.0, "at 12° from the normal to the bc plane": 1.5, "along b": 2.5}, "hole_density_of_states_mass_mₑ": 1.9, "effective_density_of_valence_states_at_300_K_per_cm3": 6.6e+19, "valence_top_at": "Γ", "distance_to_the_next_valence_band_eV": 0.0}, "structure": {"cell": {"a": 4.628, "b": 5.593, "c": 7.26, "beta": 103.45}, "sites": [["Cs", "1a", 0, 0, 0], ["Rb", "1b", 0.4912, 0.5, 0.5119], ["H", "1a", 0.708, 0, 0.3634], ["H", "1b", 0.7975, 0.5, 0.1401], ["Se", "1a", 0.9942, 0, 0.5036], ["Se", "1b", 0.4977, 0.5, 0.0151]], "relaxed_in": "r²SCAN+rVV10", "starting_structure": "a calculated one from the Open Quantum Materials Database"}, "ground_state": {"method": "r²SCAN+rVV10", "program": "dft", "energy_above_hull_meV_per_atom": 34, "magnetic_order": "none"}, "run_times": {"this_property": ["r²SCAN+rVV10 single point with band energies (6 atoms, 48 k-points, bands at 91 k-points): 12 s on 4 vCPUs (Intel Xeon).", "r²SCAN+rVV10 single point with band energies, 4 runs (6 atoms, 48 k-points): from 4 s (bands at 320 k-points) to 24 s (bands at 285 k-points) on 16 vCPUs, summing to 57 s.", "BoltzTraP2, band interpolation and Boltzmann transport (6 atoms, 6 bands, 585 irreducible k-points): 7 s on 4 vCPUs (AMD EPYC).", "Together these used 16 vCPU-minutes."]}}